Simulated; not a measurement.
{"formula": "(Cl2)(AsF6)", "space_group": "C2/m", "property": "refractive index and optical absorption", "method": {"name": "r²SCAN+rVV10 by independent particles, moved to HSE06's gap, without excitons, local fields, phonons or spin–orbit coupling", "program": "dft", "known_error": "In our tests on three crystals of molecules or rare-gas atoms the refractive index was 6 to 9% too high, partly because their relaxed cells are denser than the measured ones."}, "notes": ["The onsets rest on HSE06's gap, which is too narrow in such crystals, and leave out excitons, which lower a real edge and so take back much of that error, or reverse it. In our two tests, that gap lay 0.3 and 0.4 eV above the measured edge of absorption.", "Coordinates of k are in the reciprocal axes of the conventional cell."], "caution": "Some of these results are doubtful; see the notes after them.", "values": {"refractive_index_at_long_wavelengths": 1.86, "electronic_permittivity": 3.46, "refractive_index_at_589_nm": 2.32, "refractive_index_at_589_nm_by_polarisation": {"at 24° from c": 1.58, "at 11° from a": 2.42, "along b": 2.8}, "birefringence_at_long_wavelengths": 0.52, "birefringence_at_589_nm": 1.215, "abbe_number": null, "onset_of_direct_absorption_at_1_per_μm_eV": 1.65, "onset_above_band_gap_eV": 0.07, "onset_of_direct_absorption_at_10_per_μm_eV": 2.18, "direct_absorption_at_589_nm_per_μm": 2.9, "efficiency_of_an_ideal_solar_cell_0.5_μm_thick_by_direct_absorption_percent": 19.1}, "structure": {"cell": {"a": 10.859, "b": 9.437, "c": 5.411, "beta": 103.29}, "sites": [["As", "4i", 0.192, 0, 0.3944], ["Cl", "8j", 0.0773, 0.3589, 0.9413], ["F", "4i", 0.0346, 0, 0.2497], ["F", "4i", 0.3557, 0, 0.5231], ["F", "8j", 0.173, 0.1329, 0.5988], ["F", "8j", 0.2195, 0.1276, 0.1713]], "relaxed_in": "r²SCAN+rVV10", "starting_structure": "a guess, made by putting other elements into another crystal's structure, and relaxing or resizing it with learned potentials"}, "ground_state": {"method": "r²SCAN+rVV10", "program": "dft", "energy_above_hull_meV_per_atom": 9, "magnetic_order": "none"}, "notes_on_the_results": {"notes": ["Every transition is moved up by 0.97 eV, which makes the least direct gap 1.65 eV, as in HSE06. The band gap in HSE06 is 1.59 eV, and without phonons nothing is absorbed between the two.", "The transition across r²SCAN+rVV10's least direct gap, at the zone-boundary point k = (1, 0, −0.5), is weak: its Kane energy 2|p|²/m is 0.01 eV, as a mean over polarisations. No transition at that point up to 3.0 eV higher has a mean Kane energy of 1 eV.", "The polarisations' onsets lie close together: their spread, from where one reaches 1 per μm to where all do, is 0.06 eV.", "Up to 9 eV, the mean ε₂, smoothed by 0.1 eV, has 7 peaks, of which the lowest in energy and the most prominent are 2.0 at 2.4 eV, 3.4 at 3.1 eV, 2.8 at 3.8 eV and 2.1 at 6.4 eV.", "Light of 589 nm lies above the direct gap, so the index there is the real part of a complex one, which we haven't tested and which can change fast with the wavelength. The mean index doesn't rise from 656 nm to 486, where it is 2.07 and 1.66, so it has no Abbe number.", "Sunlight (AM1.5G) offers 26.0 mA/cm² above the band gap of 1.59 eV, of which a film 500 nm thick on a mirror, with no reflection at its front, absorbs 16.3 by direct transitions. With only the radiative loss of a perfect absorber with that gap, a film's efficiency would be 19.1%. That is as uncertain as the absorption near the edge.", "The shift exceeds the gap that it corrects, so the strength of the absorption near the edge is uncertain.", "The remaining notes are on the crystal's structure and ground state.", "In our tests on crystals of molecules, so narrow a gap in r²SCAN+rVV10 was typically 25 to 40% narrower than HSE06's, which may itself be too narrow."]}, "run_times": {"this_property": ["HSE06 single point with band energies (18 atoms, 60 k-points, bands at 6 k-points): 29 s on 16 vCPUs (Intel Xeon).", "r²SCAN+rVV10 single point with independent-particle optics (18 atoms, 147 k-points, 128 bands, k·p interpolation between the k-points): 25 s on 16 vCPUs (Intel Xeon).", "r²SCAN+rVV10 single point with independent-particle optics (18 atoms, 147 k-points, 1 k-point for the optics, 24 empty bands): 19 s on 16 vCPUs (Intel Xeon).", "Together these used 19 vCPU-minutes."]}}